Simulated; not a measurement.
{"formula": "HfRh5Zn2", "space_group": "I4/mmm", "property": "optical response and colour of a metal", "method": {"name": "r²SCAN", "program": "dft", "known_error": "In our tests on 21 metals, its reflectance near 633 nm missed the measured one by 4 percentage points in the median, but by 19 to 28 in copper, TiN and AuAl₂, and in an earlier test by 38 in VN."}, "notes": ["The spectrum is that of independent particles, without local fields or spin–orbit coupling. The free electrons' damping isn't calculated, but taken as 0.1 eV. The transitions between bands are smeared by 0.1 eV, and their lifetimes, which would smooth peaks and dips, are left out.", "A reflectance is a flat surface's at normal incidence, and the colour is that of its mirror reflection in daylight. They and ε are means over polarisations. The film is free-standing and has that mean ε, and the sunlight is AM1.5G. The sphere is far smaller than the wavelength, and a value for a range is a mean over photon energy.", "The lowest plasmon is taken as the first energy at which ε₁ rises through zero with an ε₂ under 2, or under 5 if that zero is sharp. The strongest peak of energy loss can lie far higher. Over 8 eV ε₁ often grazes zero, so the plasmon can be many eV wide, and another zero could have counted. Its energy hasn't been tested against measurement."], "values": {"unscreened_plasma_energy_of_free_electrons_eV": 4.05, "least_unscreened_plasma_energy_over_polarisations_eV": 3.59, "polarisation_of_plasmon_and_onset": "across c", "lowest_plasmon_eV": 20.85, "interband_onset_eV": null, "reflectance_percent": {"450 nm": 59, "550 nm": 66, "633 nm": 62, "650 nm": 62}, "permittivity_at_633_nm": {"ε1": -3.0, "ε2": 33}, "interband_ε2": {"0.5 eV": 63, "0.75 eV": 53, "1 eV": 49, "1.25 eV": 45, "1.5 eV": 41, "2 eV": 33, "3 eV": 16, "5 eV": 7.8}, "plasmonic_quality_−ε1/ε2_at_633_nm": 0.09, "colour_CIELAB": {"L*": 84, "a*": -3, "b*": 4, "C*": 5}, "sunlight_absorbed_by_an_opaque_piece_percent": 36, "daylight_through_a_10_nm_film_percent": 14, "width_of_hyperbolic_range_eV": 0.0, "absorption_of_a_small_sphere_in_water_um2_per_um3": {"400 to 700 nm": 11, "700 to 1350 nm": 3.4}, "mean_interband_ε2_from_800_to_2500_nm": 50}, "structure": {"cell": {"a": 4.027, "c": 14.009}, "sites": [["Hf", "2a", 0, 0, 0], ["Rh", "2b", 0, 0, 0.5], ["Rh", "8g", 0, 0.5, 0.1328], ["Zn", "4e", 0, 0, 0.2498]], "relaxed_in": "r²SCAN", "starting_structure": "a calculated one from the Alexandria database"}, "ground_state": {"method": "r²SCAN", "program": "dft", "energy_above_hull_meV_per_atom": 18, "magnetic_order": "none"}, "notes_on_the_results": {"notes": ["The free electrons' plasma energy is 4.05 eV (4.3 across c and 3.6 along c). The plasmon is given for light polarised across c, where the crystal conducts best. That polarisation's ε₁ first rises through zero at 0.87 eV, but with an ε₂ of 51 that is too damped to count as a plasmon. The lowest zero that is sharp, or has little loss, is the plasmon at 20.85 eV.", "For light polarised across c, the ε₂ of the transitions between bands is already over 1 at 0.3 eV, the lowest energy that is looked at, so no onset is given. A clear window, in which it stays under 1 just above the plasmon, is looked for only where the plasmon lies under 5 eV.", "At 633 nm, by axis, ε is 2.0 + 29i across c and −13 + 40i along c. Depending on the polarisation, it reflects 59% across c and 70% along c, a contrast of 11 points.", "The absorption of a small sphere of it in water has no strong, clear peak between 0.5 and 5 eV, but rises to 68 μm² per μm³ by 5 eV. The sphere's plasmon needs ε₁ near −3.5 and a small ε₂.", "From 1.04 eV to 1.62 eV, ε₁ is negative for one polarisation and positive for another, and that is the widest of several such stretches. But to count as hyperbolic it has to be larger in size than ε₂ in both, and no such range is 0.05 eV wide. Within that stretch it comes nearest at 1.28 eV, where ε is −9.9 + 39i across c and 34 + 58i along c."]}, "run_times": {"this_property": ["r²SCAN single point with independent-particle optics (8 atoms, 512 k-points, 135 bands, k·p interpolation between the k-points): 92 s on 4 vCPUs (AMD EPYC)."]}}